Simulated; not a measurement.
{"formula": "Zr2TiCo4As4", "space_group": "Pm", "property": "magnetic ground state among collinear orders", "method": {"name": "r²SCAN", "program": "dft", "known_error": "On metals of V to Ni other than oxides and halides in our tests, it told rightly whether a magnet has a net moment or is an antiferromagnet in 82 of 96, made strong magnets' net moments 14% too large on average, and gave moments to 13 of 22 that have no magnetic order. Its competing phases and elements may have used any of our builds. Put on one zero, their energies agreed within 0.13 meV per atom in nine of ten, but about one magnetic run in fifty ended in another state."}, "notes": ["The moments are spins alone, and a site's is that within a sphere whose radius is about 0.4 of its atom's shortest bond.", "A label such as Zr1 counts that element's sites, in the structure's order.", "r²SCAN puts the magnetic metals Cr, Fe and Co too low in energy beside many of their compounds, so one that has been made can seem unstable, most of all where that element is among its competing phases.", "Plain r²SCAN's moments in the antiferromagnetic metals that we tested were about right where the measured ones are large, but 1 to 2 μB too high where those are about 2 μB or less. Plain r²SCAN also gives moments, small or large, to many metals that have no magnetic order."], "caution": "Some of these results are doubtful; see the notes after them.", "values": {"magnetic_order": "antiferromagnetic", "kind_of_order_is_decided_in_this_method": false, "net_moment_μB_per_formula_unit": 0.0, "site_moments_μB": {"Zr1": [0.03, -0.03], "Zr2": [0.06, -0.06], "Ti": [0.13, -0.13], "Co1": [0.96, -0.96], "Co2": [0.85, -0.85], "Co3": [1.04, -1.04], "Co4": [1.16, -1.16], "As1": [0.03, -0.03]}, "list_of_orders": [{"order": "the ground state's order (spins opposed in none of the Co3–Co3 pairs at 3.83 Å, all of the Co1–Co2 pairs at 4.02 Å, none of the Co3–Co4 pairs at 4.04 Å and all at 5.34 Å)", "energy_meV_per_magnetic_atom": -2.2}, {"order": "parallel spins", "energy_meV_per_magnetic_atom": 0}, {"order": "spins opposed in all of the Co3–Co3 pairs at 3.83 Å, none of the Co3–Co4 pairs at 4.04 Å and none at 5.34 Å (1.2 μB on only half of the Co)", "energy_meV_per_magnetic_atom": 14.9}]}, "structure": {"cell": {"a": 6.236, "b": 3.833, "c": 7.087, "beta": 91.51}, "sites": [["Zr", "1a", 0, 0, 0], ["Zr", "1b", 0.043, 0.5, 0.6143], ["Ti", "1a", 0.5103, 0, 0.1348], ["Co", "1a", 0.3741, 0, 0.7606], ["Co", "1a", 0.8985, 0, 0.3683], ["Co", "1b", 0.1767, 0.5, 0.2514], ["Co", "1b", 0.6832, 0.5, 0.8699], ["As", "1a", 0.2849, 0, 0.431], ["As", "1a", 0.733, 0, 0.675], ["As", "1b", 0.3097, 0.5, 0.9384], ["As", "1b", 0.7839, 0.5, 0.2114]], "relaxed_in": "r²SCAN", "starting_structure": "a calculated one from the Open Quantum Materials Database"}, "ground_state": {"method": "r²SCAN", "program": "dft", "energy_above_hull_meV_per_atom": 99}, "notes_on_the_results": {"notes": ["By their coarse meshes of k-points, the list's energies can be several meV off.", "The magnetic order is undecided, since the lowest states are too close to rank with confidence. One of them has a net moment of 3.5 μB per formula unit, and the values are for another. Spins are parallel out to 3.83 Å, and opposed in all of the Co1–Co2 pairs at 4.01 Å and in none of the Co3–Co4 pairs at 4.04 Å.", "This is the lowest state found from 33 collinear starts. The list's distances and energies, per Co, are from rougher runs with fewer k-points, on the structure relaxed from parallel spins. With the two compared states relaxed and with the full k-points, this state lies 2.8 meV per Co below parallel spins. The list leaves out further states, from +16.5 up."]}}